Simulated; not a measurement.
{"what": "One Ar atom of 25 eV hits bare Mo(110), along the normal, as an ion from a plasma would", "aimed_at": "point 1 of an evenly scattered sequence", "series": "Other records change one of the energy, the projectile, the angle, the aim and the surface.", "method": "Born–Oppenheimer dynamics on r²SCAN forces from plane-wave PAW DFT in VASP, at a cutoff of 400 eV, with the PAW files Mo_sv_GW and Ar_GW, the Γ point, Gaussian smearing of 0.2 eV and no dipole correction. Our script moved the atoms by velocity Verlet, with a varying time step. The slab was relaxed in r²SCAN, to forces of 0.03 eV/Å, and starts at rest, with no thermal or zero-point motion. The Ar arrives as a neutral atom with 25 eV far from the surface, and stands for an ion that has been neutralised on its way in. The atoms at the slab's back are on weak springs, with friction and a mass of at least 16 daltons, so that they take up the shock as a deep solid would. Atoms over 5.4 Å to the side of the first contact have a weaker friction, which takes up what would have spread sideways, unless the projectile has touched them or they're off their sites. Spin-polarised states are tried as atoms come loose, but only for H and for those with two or more unpaired electrons when free, and not always for fast ones, which can be taken out from 1 Å beyond a bond's length. If a trial's state is lower, and the atom or group that gains the moment is loose, that gets the difference back as motion, having been pulled back by too high a state. Otherwise the difference is lost. Whatever comes clear of the slab is taken out of the cell, and its energy is corrected for the rest of its way by calculating it and the slab apart. The run ends 60 fs after the last atom had 1 eV or was on its way out, or at a limit of time or steps. It goes on for up to 510 fs after the hardest collision while a halogen, or a projectile heavier than He, is driven in and most of the energy is potential, since it may then rebound. If a bond has changed, an atom other than H is over 2 Å from its place, or the slab has gained or lost an atom, it's then relaxed with its back held, which is a sudden quench.", "surface": "The slab was cut from the bulk crystal, with 5 atomic layers. The lowest 2 are held at the bulk's places. For this impact it was repeated sideways, to 2.17 times the area. The cell is Mo₁₃₀, over 182 Å², and 8.8 Å thick. Here only 26 atoms count as its back, and the rest are free.", "known_errors": "This is one trajectory, and no yield or mean. The first collision changes smoothly with the aim and the energy, but what leaves and what damage stays can change wholly with a shift of a few tenths of an Å, as a real surface's vibrations would bring. The surface is undamaged, where one under a plasma is soon disordered. The electrons stay in their ground state, so an ion's neutralisation energy and any heating of the electrons are left out. The usual cells' sizes and frictions were tested with the learned potential NEP89 and a ZBL repulsion, on 780 impacts of Ar at 25 to 75 eV on 13 surfaces, against cells of about 800 to 1,500 atoms, which for the amorphous ones were wider but no deeper. The projectile's fate was the same in 97%, and the energy that it kept differed by a mean 0.4% of the impact's. Where either cell lost an atom off its top, both lost as many in about 70%. The counts of broken bonds differed by 28% of their mean. In r²SCAN this method passed our check against measured scattering and trapping of noble gases on Pt and W, which doesn't test damage or sputtering. For Xe of 4 to 14 eV on Pt(111), the 89 of 96 trajectories that left at the measured angles lost a mean 47% of their energy, against 53% measured at 800 K (Rettner, Barker and Bethune, Phys. Rev. Lett. 67, 2183 (1991), read off a later replot). Their mean error was 11% of the loss, and 34% of its larger changes, of which 94% had the right sign. That met the mark that we had set beforehand. Of He atoms of 8, 15 and 25 eV on W(100), in a narrower cell of 64 atoms with the c(2×2) reconstruction, 0 of 32, 4 of 32, 9 of 32 weren't reflected, which a thin slab and a short run overstate, against 1%, 6%, 20% measured (van Gorkum and Kornelsen, Radiat. Eff. 52, 25 (1980)). That met the mark that we had set beforehand.", "depths": "Depths count down from the host's top, which is the highest atom of its own elements in the slab at rest, outside any loose molecule, and are negative above that. Bonds are judged by distance.", "first_atoms_near_the_line_of_flight_in_r²SCAN": [{"atom": "Mo", "depth_Å": 0.0, "off_the_line_by_Å": 0.87, "bonded_to": "10 Mo", "its_shortest_bond_Å": 2.64, "Bader_charge_e": -0.06}, {"atom": "Mo", "depth_Å": 2.12, "off_the_line_by_Å": 0.84, "bonded_to": "14 Mo", "its_shortest_bond_Å": 2.64, "Bader_charge_e": 0.06}, {"atom": "Mo", "depth_Å": 4.37, "off_the_line_by_Å": 0.87, "bonded_to": "14 Mo", "its_shortest_bond_Å": 2.72, "Bader_charge_e": 0.02}, {"atom": "Mo", "depth_Å": 6.62, "off_the_line_by_Å": 0.84, "bonded_to": "14 Mo", "its_shortest_bond_Å": 2.64, "Bader_charge_e": 0.05}], "outcome_in_r²SCAN": "The Ar is reflected, and keeps 9.30 eV (37.2% of its energy). Nothing else leaves within 349 fs. No bond is left broken or new.", "the_trajectory_in_r²SCAN": {"fs": 349, "steps": 104, "the_projectile's_greatest_depth_Å": -1.0, "its_closest_approaches_Å": {"Mo": 1.6}, "what_came_clear": [{"what": "Ar", "through": "the top", "clear_after_fs": 107, "kinetic_energy_far_away_eV": 9.3, "degrees_from_the_normal": 29, "turned_by_degrees": 151, "cost_of_the_rest_of_its_way_when_taken_out_eV": 0.03}], "greatest_kinetic_energy_of_one_of_the_slab's_atoms_eV": {"Mo": {"in_the_trajectory": 9.57, "from_a_head-on_collision_of_two_free_atoms": 20.75}}, "where_the_energy_is_at_the_end_eV": {"the_motion_of_all_that_left": 9.3, "the_motion_of_all_that_stayed": 3.26, "potential_energy": 5.67, "taken_up_by_friction": 6.88, "lost_by_the_total's_error": -0.11}, "some_steps": {"columns": ["fs", "the projectile's depth, Å", "its kinetic energy, eV", "its nearest atom, Å", "the slab's kinetic energy, eV", "the potential energy, eV"], "rows": [[1.2, -4.12, 25.03, "Mo 4.21", 0.0, -0.03], [7.1, -3.47, 25.0, "Mo 3.58", 0.0, -0.01], [13.0, -2.82, 24.8, "Mo 2.95", 0.0, 0.18], [19.0, -2.17, 23.77, "Mo 2.34", 0.0, 1.19], [25.3, -1.53, 16.9, "Mo 1.78", 0.25, 7.8], [30.0, -1.19, 7.44, "Mo 1.60", 2.95, 14.71], [35.2, -1.03, 7.22, "Mo 1.82", 8.61, 9.06], [46.3, -1.05, 6.03, "Mo 1.97", 9.24, 9.78], [68.4, -2.02, 8.83, "Mo 2.68", 9.02, 7.19], [78.3, -2.59, 9.19, "Mo 3.26", 7.3, 8.56], [88.0, -3.16, 9.31, "Mo 3.79", 5.76, 9.97], [107.4, -4.3, 9.33, "Mo 4.61", 5.25, 10.33], [151.4, null, null, null, 4.0, 10.02], [319.4, null, null, null, 3.39, 5.9]]}}, "the_hardest_collision": {"about": "The step with the greatest force on the projectile, before anything had left. Its potential energy counts from the slab at rest and the projectile far away, and is a single point in each method on r²SCAN's structures. ", "fs": 30.0, "depth_Å": -1.19, "nearest_atom": "Mo", "distance_Å": 1.6, "r²SCAN_force_eV_per_Å": 48.0, "the_projectile's_kinetic_energy_eV": 7.44, "potential_energy_eV": {"r²SCAN": 14.7, "r²SCAN+rVV10": 14.49, "PBEsol": 13.74, "RPBE": 15.34}, "the_methods'_spread": "1.60 eV, which is 6% of the impact's energy"}, "starting_structure": {"about": "36 atoms at and beneath the first contact, relaxed in r²SCAN. All places are in Cartesian Å, with x and y from the aim, and z from the host's top. The line of flight crosses x = y = 0 at z = 2.00.", "cell": [[8.532, -10.725, 0.0], [13.745, 4.022, 0.0], [0.0, 0.0, 22.8]], "atoms": ["Mo -0.59 -0.64 0.00", "Mo -0.11 2.04 0.00", "Mo 2.26 0.70 0.00", "Mo 1.78 -1.98 0.00", "Mo -2.95 0.70 0.00", "Mo -1.06 -3.32 0.00", "Mo -3.43 -1.98 0.00", "Mo -2.48 3.38 0.00", "Mo 2.73 3.38 0.00", "Mo 4.63 -0.64 0.00", "Mo 0.36 4.72 0.00", "Mo 1.31 -4.66 0.00", "Mo 4.15 -3.32 0.00", "Mo 5.10 2.04 0.00", "Mo -5.33 2.04 0.00", "Mo -5.80 -0.64 0.00", "Mo 0.84 0.03 -2.12", "Mo -1.53 1.37 -2.12", "Mo -2.01 -1.31 -2.12", "Mo 0.36 -2.65 -2.12", "Mo 1.31 2.71 -2.12", "Mo 3.21 -1.31 -2.12", "Mo 3.68 1.37 -2.12", "Mo -1.06 4.05 -2.12", "Mo -4.38 0.03 -2.12", "Mo -2.48 -3.99 -2.12", "Mo -3.90 2.71 -2.12", "Mo 2.73 -3.99 -2.12", "Mo -0.11 -5.33 -2.12", "Mo -0.59 -0.64 -4.37", "Mo -0.11 2.04 -4.37", "Mo 2.26 0.70 -4.37", "Mo 1.78 -1.98 -4.37", "Mo -2.96 0.70 -4.37", "Mo -1.06 -3.32 -4.37", "Mo -3.43 -1.98 -4.37"]}, "run_times": ["r²SCAN relaxation in VASP, 2 runs (130 atoms): 4,029 to 4,378 s each on 32 vCPUs (AMD EPYC).", "single points of a free atom or molecule in VASP, in several spin states (r²SCAN) (1 atoms): 32 s on 16 vCPUs (AMD EPYC).", "a leg of a r²SCAN trajectory in VASP, 2 runs (131 atoms): 10,708 to 12,245 s each on 32 vCPUs (AMD EPYC).", "single points in VASP (r²SCAN, r²SCAN+rVV10, PBEsol, RPBE), 2 runs (130 to 131 atoms): 2,125 to 2,795 s each on 32 vCPUs (AMD EPYC, Intel Xeon).", "single points of a free atom or molecule in VASP, in several spin states (r²SCAN, r²SCAN+rVV10, PBEsol, RPBE) (1 atoms): 54 s on 16 vCPUs (AMD EPYC).", "r²SCAN relaxation in VASP, after an impact (130 atoms): 2,673 s on 32 vCPUs (AMD EPYC).", "r²SCAN single point in VASP, with Bader's charges by critic2 (130 atoms): 1,314 s on 32 vCPUs (AMD EPYC)."]}